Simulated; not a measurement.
{"material": "amorphous Ta₁O₂.₁₄N₀.₂₄ on monolayer MoS₂", "family": "amorphous insulators on monolayer channels", "design": {"channel": "MoS2", "host": "Ta", "guest": null, "share": 0.3, "nitrogen": 0.1}, "what": "one periodic stack of amorphous Ta₁O₂.₁₄N₀.₂₄ and monolayer MoS₂, with two interfaces", "formula": "Mo12Ta32H8N8O72S24", "method": "A stack is periodic, with one perfect trigonal prismatic sheet of 12 formula units between the two faces of a film of the insulator. The film was melted and quenched alone by the learned potential PET-MAD, with every mass set to 25 u, and four hydrogens on each face, which extra anions balance (two H₂O in an oxide). Restraints kept it within 21 Å, the anions apart, and each hydrogen on an anion near its face. That potential, with D3's dispersion, laid the sheet on the film and set the stack's height. Then r²SCAN+rVV10 relaxed its atoms for up to about eight steps at Γ, and r²SCAN at one other k-point lined up the sheet and the film's middle by the potentials at their atoms. The insulator's edges are medians over 6 cells of the glass alone, which PET-MAD quenched and r²SCAN relaxed. They are from PBE0 with 1/ε∞ of exact exchange, in one snapshot of PET-MAD's zero-point and 300 K vibrations. The sheet is cut from the 2H crystal, as r²SCAN+rVV10 relaxes that. Its edges are the free sheet's in HSE06, each moved as spin–orbit coupling moves r²SCAN's. The code is our DFT code, but for the crystal, the spin–orbit shifts and the glass's ε∞, which are VASP's.", "check_against_measurements": {"summary": "This method failed its check, against 20 barriers for holes by photoemission on MoS₂ and WS₂ of one or more layers. A change of insulator was 1.31 eV off (root mean square), where 0.5 was allowed and predicting no change gives 1.28. The values were 1.0 eV off, and the worst, one each of TiO₂ and ZnO, 2.5 eV. Three changes of channel on silica were 0.95 eV off, against 0.57. Six conduction edges by internal photoemission were from 0.4 eV too low to 1.4 eV too high. These figures are from before hydrogen was tethered to the anions in the melt. The channel's gap, which the barrier for electrons subtracts, is unchecked, as are the density, the permittivity and the bonds.", "properties": {}}, "caveats": ["The barriers rest on the dipoles of the film's faces, which the potential and the assumed amount of hydrogen set, and the standard errors leave that out. The potential feels no long-range field, and nothing keeps a film unpolarised. So a stack's barriers are for the film's middle, between faces whose own can differ by 2 eV. An insulator that is grown on a sheet may meet it quite differently, and its screening of the sheet's gap isn't included.", "A stack has a gap if r²SCAN gives it over 0.3 eV at its one k-point. The others are averaged in, and the mean is unsound if they are the majority.", "By our own rule, a cell is partly crystallised if its cations' strongest Bragg peak is over half a perfect crystal's. Glassy ones have 0.15 to 0.4 of it, and some lie between.", "The hybrid's gaps of these glasses can miss those of real films by about 2 eV either way. Silica's is 9.9 eV against a measured 8.9 (Afanas'ev and Stesmans, 2000).", "The quick quench leaves defects in some films, such as molecules of water, or silicon with under four anions."], "this_stack": {"electron_barrier_ev": 1.338, "hole_barrier_ev": 1.352, "r2scan_gap_at_one_k_point_ev": 2.141}, "mean_of_all_stacks": {"electron_barrier_ev": 0.907, "hole_barrier_ev": 1.786, "percent_with_a_gap": 100.0}, "partly_crystallised": false, "strongest_bragg_peak_of_the_cations": 0.213, "closest_pair_across_without_hydrogen": {"atoms": "S–O", "angstrom": 3.11}, "hydrogens_on_no_anion": 0, "oxygens_with_two_or_more_hydrogens": 1, "quench_ps": 14.1, "structure_from_learned_potential": {"lattice_angstrom": [[11.0, 0.0, 0.0], [-5.5, 9.526, 0.0], [0.0, 0.0, 27.13]], "sites_fractional": [["Mo", 0.1853, 0.6876, 0.0537], ["S", 0.852, 0.3539, 0.9961], ["S", 0.8508, 0.3529, 0.1105], ["Mo", 0.3526, 0.0206, 0.0528], ["S", 0.0186, 0.6862, 0.9961], ["S", 0.0178, 0.6865, 0.1107], ["Mo", 0.1849, 0.1873, 0.0531], ["S", 0.8515, 0.8535, 0.9959], ["S", 0.8522, 0.8546, 0.1106], ["Mo", 0.3523, 0.5203, 0.054], ["S", 0.0182, 0.1869, 0.996], ["S", 0.0178, 0.1862, 0.1104], ["Mo", 0.5186, 0.8541, 0.0531], ["S", 0.1868, 0.5218, 0.9972], ["S", 0.1847, 0.5204, 0.1112], ["Mo", 0.5184, 0.3533, 0.0532], ["S", 0.1852, 0.0206, 0.9959], ["S", 0.1865, 0.0214, 0.1097], ["Mo", 0.6855, 0.6873, 0.0535], ["S", 0.3513, 0.3541, 0.9963], ["S", 0.3517, 0.3529, 0.1108], ["Mo", 0.8513, 0.0202, 0.053], ["S", 0.5182, 0.6865, 0.9963], ["S", 0.5192, 0.6885, 0.1108], ["Mo", 0.6849, 0.1866, 0.0529], ["S", 0.3515, 0.853, 0.9958], ["S", 0.3526, 0.8551, 0.1104], ["Mo", 0.852, 0.5199, 0.0535], ["S", 0.519, 0.1873, 0.9955], ["S", 0.5186, 0.1868, 0.1101], ["Mo", 0.0184, 0.8532, 0.0532], ["S", 0.6866, 0.5211, 0.9965], ["S", 0.6852, 0.5203, 0.1107], ["Mo", 0.0181, 0.3531, 0.0535], ["S", 0.6849, 0.0201, 0.9958], ["S", 0.6851, 0.0208, 0.1102], ["Ta", 0.9151, 0.5131, 0.5353], ["Ta", 0.084, 0.8669, 0.2803], ["O", 0.6254, 0.1311, 0.3448], ["Ta", 0.3517, 0.6205, 0.4973], ["O", 0.9652, 0.9052, 0.387], ["Ta", 0.5255, 0.739, 0.3588], ["O", 0.2793, 0.1974, 0.8127], ["N", 0.9421, 0.1951, 0.5157], ["O", 0.022, 0.4645, 0.4901], ["Ta", 0.3339, 0.248, 0.6501], ["O", 0.6409, 0.0505, 0.7814], ["O", 0.02, 0.6994, 0.7706], ["O", 0.2493, 0.0575, 0.6333], ["O", 0.2523, 0.7993, 0.6271], ["O", 0.5395, 0.6763, 0.5126], ["O", 0.1776, 0.6252, 0.3287], ["O", 0.0238, 0.3999, 0.3893], ["O", 0.9408, 0.1218, 0.7494], ["Ta", 0.0505, 0.3346, 0.4489], ["O", 0.8952, 0.1401, 0.3439], ["N", 0.2545, 0.5466, 0.5598], ["O", 0.5379, 0.4317, 0.8942], ["O", 0.8144, 0.1983, 0.432], ["O", 0.3199, 0.776, 0.4894], ["O", 0.7437, 0.4461, 0.5727], ["O", 0.7189, 0.0767, 0.6769], ["O", 0.2229, 0.3652, 0.7414], ["O", 0.3542, 0.4677, 0.8406], ["O", 0.5716, 0.4373, 0.7791], ["N", 0.2672, 0.9208, 0.3], ["O", 0.0407, 0.0048, 0.3013], ["O", 0.1255, 0.5104, 0.7793], ["Ta", 0.801, 0.1619, 0.7358], ["O", 0.3198, 0.7328, 0.7456], ["O", 0.8689, 0.6112, 0.4841], ["O", 0.212, 0.2543, 0.3467], ["O", 0.0403, 0.9561, 0.7612], ["O", 0.7744, 0.5659, 0.7101], ["O", 0.7448, 0.3357, 0.49], ["O", 0.9455, 0.1686, 0.6138], ["O", 0.2296, 0.3236, 0.6259], ["O", 0.0343, 0.9515, 0.5626], ["O", 0.2484, 0.4542, 0.4601], ["O", 0.8658, 0.8903, 0.4823], ["Ta", 0.6559, 0.3645, 0.7217], ["N", 0.9579, 0.6851, 0.3055], ["O", 0.5071, 0.3973, 0.6821], ["O", 0.4952, 0.9676, 0.8719], ["O", 0.696, 0.1809, 0.5677], ["O", 0.4559, 0.851, 0.3385], ["O", 0.4174, 0.1888, 0.3414], ["O", 0.6589, 0.9577, 0.4903], ["Ta", 0.6927, 0.4692, 0.4429], ["Ta", 0.1633, 0.616, 0.6035], ["Ta", 0.8233, 0.2501, 0.6327], ["O", 0.0706, 0.4114, 0.9], ["O", 0.7685, 0.3182, 0.7598], ["Ta", 0.4905, 0.079, 0.7976], ["Ta", 0.133, 0.1637, 0.7658], ["O", 0.0174, 0.8162, 0.666], ["O", 0.4918, 0.1733, 0.741], ["O", 0.5124, 0.4259, 0.2855], ["O", 0.8819, 0.3893, 0.3121], ["O", 0.45, 0.6118, 0.7026], ["O", 0.9245, 0.3176, 0.6918], ["Ta", 0.6667, 0.8009, 0.4603], ["O", 0.4705, 0.7025, 0.4298], ["Ta", 0.0881, 0.3051, 0.5756], ["O", 0.7903, 0.4227, 0.3943], ["O", 0.5329, 0.4098, 0.4013], ["Ta", 0.9919, 0.5703, 0.3462], ["Ta", 0.263, 0.5421, 0.7213], ["Ta", 0.4135, 0.3635, 0.3455], ["O", 0.0289, 0.6906, 0.4052], ["Ta", 0.5838, 0.2892, 0.5449], ["Ta", 0.1322, 0.8838, 0.6013], ["O", 0.3529, 0.9681, 0.4115], ["O", 0.455, 0.2657, 0.5926], ["N", 0.0621, 0.1579, 0.4341], ["O", 0.164, 0.5346, 0.6665], ["O", 0.6952, 0.8729, 0.395], ["O", 0.0839, 0.2595, 0.8236], ["O", 0.6916, 0.3053, 0.6611], ["O", 0.7674, 0.7857, 0.7214], ["Ta", 0.1724, 0.4454, 0.8402], ["Ta", 0.0329, 0.0979, 0.3627], ["O", 0.6466, 0.7388, 0.3073], ["Ta", 0.624, 0.6182, 0.6865], ["O", 0.0651, 0.8552, 0.2107], ["O", 0.3043, 0.9241, 0.8021], ["O", 0.1832, 0.2283, 0.5339], ["Ta", 0.9644, 0.7941, 0.4394], ["Ta", 0.7551, 0.1534, 0.4998], ["O", 0.2247, 0.6611, 0.8534], ["O", 0.5569, 0.3975, 0.4968], ["Ta", 0.4144, 0.0141, 0.3467], ["O", 0.6548, 0.6636, 0.6254], ["O", 0.2406, 0.1687, 0.7111], ["Ta", 0.0519, 0.0616, 0.5007], ["N", 0.133, 0.945, 0.4707], ["O", 0.5202, 0.2189, 0.8427], ["O", 0.273, 0.9486, 0.5498], ["O", 0.7283, 0.6624, 0.4315], ["Ta", 0.9394, 0.7846, 0.7272], ["O", 0.4122, 0.5409, 0.3497], ["Ta", 0.1949, 0.7252, 0.7937], ["Ta", 0.8096, 0.2527, 0.3617], ["O", 0.4974, 0.1132, 0.4985], ["Ta", 0.4532, 0.3583, 0.8316], ["Ta", 0.3221, 0.95, 0.4843], ["N", 0.9781, 0.4093, 0.5901], ["N", 0.0414, 0.6792, 0.5691], ["H", 0.2382, 0.7171, 0.3143], ["H", 0.1255, 0.9193, 0.1858], ["H", 0.7462, 0.8025, 0.3062], ["H", 0.5617, 0.5261, 0.2792], ["H", 0.4977, 0.0164, 0.9018], ["H", 0.019, 0.3182, 0.9137], ["H", 0.4199, 0.8714, 0.8762], ["H", 0.5941, 0.4003, 0.911]]}, "structure_after_r2scan": {"lattice_angstrom": [[11.0, 0.0, 0.0], [-5.5, 9.526, 0.0], [0.0, 0.0, 27.13]], "sites_fractional": [["Mo", 0.2193, 0.7145, 0.0497], ["S", 0.8859, 0.3814, 0.9922], ["S", 0.8861, 0.3814, 0.1073], ["Mo", 0.3864, 0.0482, 0.0496], ["S", 0.0527, 0.7144, 0.992], ["S", 0.0526, 0.714, 0.1072], ["Mo", 0.2194, 0.2152, 0.0499], ["S", 0.8862, 0.8813, 0.9922], ["S", 0.8862, 0.8814, 0.1074], ["Mo", 0.3862, 0.5483, 0.0501], ["S", 0.0527, 0.2147, 0.9923], ["S", 0.0525, 0.2149, 0.1073], ["Mo", 0.5532, 0.8815, 0.0497], ["S", 0.2205, 0.5486, 0.9924], ["S", 0.2192, 0.5482, 0.1075], ["Mo", 0.5525, 0.3816, 0.0497], ["S", 0.2194, 0.0482, 0.9923], ["S", 0.2198, 0.048, 0.1071], ["Mo", 0.7196, 0.715, 0.0498], ["S", 0.3852, 0.3816, 0.9924], ["S", 0.3863, 0.3815, 0.1075], ["Mo", 0.886, 0.0479, 0.0497], ["S", 0.5526, 0.7144, 0.9922], ["S", 0.5533, 0.7153, 0.1074], ["Mo", 0.7195, 0.2148, 0.0497], ["S", 0.3862, 0.8812, 0.9923], ["S", 0.3863, 0.8815, 0.1072], ["Mo", 0.8863, 0.548, 0.0498], ["S", 0.5529, 0.215, 0.992], ["S", 0.5529, 0.2149, 0.1072], ["Mo", 0.0525, 0.8808, 0.0498], ["S", 0.72, 0.5486, 0.9925], ["S", 0.7194, 0.5481, 0.1073], ["Mo", 0.053, 0.3818, 0.0497], ["S", 0.7195, 0.0481, 0.992], ["S", 0.7196, 0.0482, 0.1073], ["Ta", 0.9045, 0.5054, 0.5379], ["Ta", 0.0791, 0.8665, 0.2788], ["O", 0.6143, 0.1213, 0.3456], ["Ta", 0.3385, 0.6099, 0.4978], ["O", 0.9543, 0.898, 0.389], ["Ta", 0.5199, 0.7323, 0.3618], ["O", 0.2701, 0.1843, 0.8132], ["N", 0.9276, 0.1845, 0.5179], ["O", 0.0097, 0.4531, 0.4928], ["Ta", 0.3227, 0.2387, 0.6509], ["O", 0.6198, 0.0392, 0.7788], ["O", 0.9961, 0.6906, 0.7737], ["O", 0.2463, 0.0448, 0.642], ["O", 0.2425, 0.7852, 0.6307], ["O", 0.5244, 0.6621, 0.5147], ["O", 0.1641, 0.6077, 0.3318], ["O", 0.009, 0.3869, 0.3912], ["O", 0.9276, 0.1217, 0.7534], ["Ta", 0.0364, 0.3228, 0.4505], ["O", 0.8831, 0.132, 0.3449], ["N", 0.2392, 0.5332, 0.5609], ["O", 0.5489, 0.4237, 0.8922], ["O", 0.801, 0.1882, 0.434], ["O", 0.3075, 0.7664, 0.4919], ["O", 0.7314, 0.4389, 0.5742], ["O", 0.7115, 0.0679, 0.6764], ["O", 0.2298, 0.3824, 0.7599], ["O", 0.3492, 0.4549, 0.8469], ["O", 0.5574, 0.4279, 0.7788], ["N", 0.258, 0.9175, 0.3019], ["O", 0.0305, 0.997, 0.3031], ["O", 0.1018, 0.5035, 0.7778], ["Ta", 0.7846, 0.1541, 0.7363], ["O", 0.3, 0.7229, 0.7435], ["O", 0.8605, 0.6035, 0.4856], ["O", 0.2016, 0.2472, 0.3496], ["O", 0.0279, 0.9513, 0.7616], ["O", 0.7606, 0.557, 0.7093], ["O", 0.7346, 0.3297, 0.492], ["O", 0.9394, 0.1673, 0.6159], ["O", 0.2224, 0.3124, 0.6222], ["O", 0.0354, 0.9501, 0.5664], ["O", 0.2355, 0.4447, 0.4602], ["O", 0.8567, 0.8818, 0.486], ["Ta", 0.6413, 0.3557, 0.7221], ["N", 0.9556, 0.6806, 0.3022], ["O", 0.4946, 0.3904, 0.6815], ["O", 0.4683, 0.9409, 0.8657], ["O", 0.6852, 0.1746, 0.5694], ["O", 0.4453, 0.8395, 0.3406], ["O", 0.4049, 0.178, 0.3469], ["O", 0.6473, 0.9469, 0.4941], ["Ta", 0.6837, 0.4614, 0.4454], ["Ta", 0.151, 0.6035, 0.6055], ["Ta", 0.8131, 0.2428, 0.6334], ["O", 0.0693, 0.4123, 0.894], ["O", 0.7517, 0.31, 0.7612], ["Ta", 0.4673, 0.0653, 0.795], ["Ta", 0.1169, 0.1535, 0.7702], ["O", 0.0053, 0.8046, 0.6672], ["O", 0.4723, 0.165, 0.7385], ["O", 0.5042, 0.4129, 0.2882], ["O", 0.8671, 0.3802, 0.3135], ["O", 0.4396, 0.6055, 0.7017], ["O", 0.9092, 0.3125, 0.6934], ["Ta", 0.6566, 0.7914, 0.4646], ["O", 0.4606, 0.6944, 0.4322], ["Ta", 0.0787, 0.3, 0.575], ["O", 0.7764, 0.411, 0.3961], ["O", 0.5243, 0.4044, 0.4037], ["Ta", 0.98, 0.5643, 0.345], ["Ta", 0.2552, 0.5389, 0.7227], ["Ta", 0.4045, 0.3544, 0.3483], ["O", 0.0132, 0.682, 0.4041], ["Ta", 0.5723, 0.2799, 0.5464], ["Ta", 0.1297, 0.8774, 0.6045], ["O", 0.3428, 0.9559, 0.4136], ["O", 0.4372, 0.2532, 0.5918], ["N", 0.0469, 0.1459, 0.4361], ["O", 0.1542, 0.5106, 0.6661], ["O", 0.6857, 0.8673, 0.4001], ["O", 0.0689, 0.239, 0.8293], ["O", 0.6763, 0.293, 0.6621], ["O", 0.7533, 0.7772, 0.7214], ["Ta", 0.169, 0.4326, 0.8339], ["Ta", 0.0216, 0.091, 0.3639], ["O", 0.6508, 0.7404, 0.3128], ["Ta", 0.6127, 0.6113, 0.6851], ["O", 0.0758, 0.8683, 0.2089], ["O", 0.2804, 0.9135, 0.7971], ["O", 0.1709, 0.2236, 0.5324], ["Ta", 0.9528, 0.7845, 0.4406], ["Ta", 0.7413, 0.1432, 0.5016], ["O", 0.2266, 0.6572, 0.85], ["O", 0.5459, 0.389, 0.4981], ["Ta", 0.4046, 0.004, 0.3491], ["O", 0.6451, 0.658, 0.6242], ["O", 0.2108, 0.1885, 0.7102], ["Ta", 0.0428, 0.0504, 0.5024], ["N", 0.1243, 0.936, 0.4728], ["O", 0.5074, 0.2039, 0.8414], ["O", 0.2702, 0.9437, 0.553], ["O", 0.7207, 0.6567, 0.4337], ["Ta", 0.9247, 0.7762, 0.728], ["O", 0.4085, 0.5349, 0.3512], ["Ta", 0.1739, 0.7117, 0.7934], ["Ta", 0.7979, 0.2448, 0.3636], ["O", 0.4911, 0.1044, 0.4993], ["Ta", 0.4452, 0.3489, 0.8326], ["Ta", 0.313, 0.9419, 0.4866], ["N", 0.9653, 0.4047, 0.5925], ["N", 0.0339, 0.6739, 0.571], ["H", 0.2329, 0.698, 0.3183], ["H", 0.1439, 0.941, 0.1878], ["H", 0.7518, 0.7919, 0.3158], ["H", 0.5578, 0.5128, 0.2812], ["H", 0.4906, 0.994, 0.8961], ["H", 0.0175, 0.3173, 0.9065], ["H", 0.3893, 0.8473, 0.8725], ["H", 0.6148, 0.3959, 0.9031]]}, "definitions": "The barrier for holes is the channel's valence edge less the insulator's, and that for electrons is the insulator's conduction edge less the channel's. By our own rule, the glass's valence edge passes over one filled level for every 20 anions, which in oxides usually puts it 0.2 to 0.7 eV under the highest, and with nitrogen can put it further. Its conduction edge passes over up to as many empty levels that are spread over fewer than ten atoms.", "run_times": ["r²SCAN and HSE06 on the channel in our DFT code, 2 runs (3 to 12 atoms): 8 to 30 s each on 16 vCPUs (AMD EPYC, Intel Xeon).", "melt, quench and vibrations of the glass with PET-MAD, 6 runs (98 atoms): 808 to 2,066 s each on 4 vCPUs (AMD EPYC, Intel Xeon).", "r²SCAN relaxation of the glass in our DFT code, 6 runs (98 atoms): 106 to 384 s each on 16 vCPUs (AMD EPYC).", "levels of the glass in our DFT code, once with HSE06 and twice with dielectric-dependent PBE0, 6 runs (98 atoms): 179 to 394 s each on 16 vCPUs (AMD EPYC).", "melt and quench of the film with PET-MAD, 16 runs (120 atoms): 1,098 to 4,220 s each on 4 vCPUs (AMD EPYC, Intel Xeon).", "relaxation of the sheet on the film with PET-MAD and D3, 16 runs (156 atoms): 363 to 611 s each on 4 vCPUs (AMD EPYC, Intel Xeon).", "r²SCAN+rVV10 relaxation of the stack in our DFT code, 16 runs (156 atoms): 63 to 130 s each on 16 vCPUs (AMD EPYC, Intel Xeon)."]}